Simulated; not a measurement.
{"formula": "Cu2InBSe4", "space_group": "I-4", "property": "point defect", "of": {"defect": "interstitial H"}, "method": {"name": "r²SCAN supercell at one k-point, searched from several starting structures in PBEsol, corrected for its size, and set against HSE06's band edges", "program": "VASP 6.6.1, with our DFT code for the band edges and the permittivity, and pydefect 0.10.1 for the correction", "known_error": "Hydrogen's levels were 0.07 eV from measured ones on average in eight semiconductors; formation energies were 0.5 eV off for Schottky and Frenkel pairs, nearly all in halides, and a like calculation of neutral oxygen vacancies was 0.8 eV off."}, "notes": ["Charges from +1 to −1 were calculated, in a supercell of 48 atoms whose images lie 10.3 Å apart. There, at one mean-value k-point, away from Γ, VASP relaxed ten defect structures with PBEsol, and then, with r²SCAN, the best at each charge that the defect held. A relaxation stops, often at its first step in the second functional, once it is predicted to gain under 4 meV more in the first or 8 meV in the second, and that gain is counted. One that runs out of steps may have up to 50 meV left. The size correction (after Kumagai and Oba) uses a static permittivity of 11.8.", "H₂ is taken as no richer than at 1000 K and 1 bar, and all else is at 0 K.", "Only its likeliest places were calculated, so a lower one may have been missed. Only the nearest neighbours are listed, so longer bonds may be left out.", "The remaining notes are on the crystal's structure and ground state.", "r²SCAN puts Cu's and Ag's filled d levels too high, so such a compound's gap is typically 0.6 to 1.1 eV too narrow, and can close."], "structure": {"cell": {"a": 5.515, "c": 10.827}, "sites": [["Cu", "2a", 0, 0, 0], ["Cu", "2c", 0, 0.5, 0.25], ["In", "2b", 0, 0, 0.5], ["B", "2d", 0, 0.5, 0.75], ["Se", "8g", 0.2059, 0.2615, 0.8579]], "relaxed_in": "r²SCAN", "starting_structure": "a calculated one from the Open Quantum Materials Database"}, "values": {"host_band_gap_eV": 1.72, "stable_charges": [1, -1], "transition_levels": [{"charges": "+1/-1", "above_valence_band_eV": 0.66, "below_conduction_band_eV": 1.06}], "formation_energy_with_fermi_level_at_valence_band_top_eV": {"+1": 1.02, "-1": 2.35}, "formation_energy_with_fermi_level_in_mid_gap_eV": 1.49, "growth_for_these_energies": {"favours_the_defect": "most", "chemical_potentials_from_elements_at_0_K_eV": {"H": -0.71}, "in_equilibrium_with": ["H₂ gas at 1000 K and 1 bar"]}}, "ground_state": {"method": "r²SCAN", "program": "our DFT code", "energy_above_hull_meV_per_atom": 51, "magnetic_order": "none"}, "notes_on_the_results": {"notes": ["Aligned by the mean electrostatic potential, HSE06's valence-band top lies 0.55 eV below r²SCAN's, and its conduction-band bottom 0.18 eV above r²SCAN's, whose gap is 0.98 eV with the supercell's settings. Unless it is said below, a deep level stays put while those edges move, so its depth changes by that edge's shift.", "The level (+1/−1) takes more than one electron at once (negative U), and there the charge 0 lies 0.57 eV higher by a hydrogen-like estimate.", "At a charge of +1, it has 1 Se at 1.55 Å and 1 Cu at 1.81 Å. At a charge of −1, it has 1 B at 1.19 Å, and one B atom has moved 1.2 Å towards it."]}, "run_times": {"this_property": ["Our DFT code, r²SCAN single point (8 atoms, 4×4×4 k-mesh): 8 s on 4 vCPUs (AMD EPYC).", "Our DFT code, HSE06 single point with band energies (8 atoms, 5×5×5 k-mesh, bands at 2 k-points): 72 s on 16 vCPUs (AMD EPYC).", "Our DFT code, r²SCAN single point with band energies (8 atoms, 128 k-points, bands at 4 k-points): 11 s on 4 vCPUs (AMD EPYC).", "Our DFT code, r²SCAN DFPT Γ-point phonons, permittivity and Born charges with their ground state (8 atoms, 128 k-points, 432-point k-mesh for the density and further k-points of its own for the field's response): 2.2 min on 16 vCPUs (AMD EPYC).", "pydefect, finite-size charge corrections, 10 runs: 2 to 3 s each on 4 vCPUs, summing to 22 s.", "Its runs, timed or not, include those on the perfect crystal, and any on an element, but not those behind its hull of competing phases."]}}